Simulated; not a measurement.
{"formula": "La3SbN2", "space_group": "Pmmn", "property": "refractive index and optical absorption", "method": {"name": "r²SCAN by independent particles, moved to HSE06's gap, without excitons, local fields, phonons or spin–orbit coupling", "program": "dft"}, "notes": ["Optical spectrum by independent particles, in the DFT code with r²SCAN, without excitons, local fields, phonons or spin–orbit coupling. Every transition is moved up by 0.08 eV, which makes the least direct gap 0.22 eV, as in HSE06. That is also its band gap.", "If p, d or f levels of Sb form a band edge, spin–orbit coupling mixes them, which can brighten a weak or forbidden transition, though not one that parity forbids, and can shrink the spread between polarisations. r²SCAN misplaces the f levels of La, so the transitions from or to them are unreliable."], "caution": "Some of these results are doubtful; see the notes after them.", "values": {"refractive_index_at_589_nm": null, "onset_of_direct_absorption_at_1_per_μm_eV": null}, "structure": {"origin_choice": 2, "cell": {"a": 4.385, "b": 12.608, "c": 5.341}, "sites": [["La", "2a", 0.25, 0.25, 0.2226], ["La", "4e", 0.25, 0.0258, 0.7498], ["Sb", "2b", 0.25, 0.75, 0.3077], ["N", "4e", 0.25, 0.0588, 0.1826]], "relaxed_in": "r²SCAN", "starting_structure": "a calculated one from the Alexandria database"}, "ground_state": {"method": "r²SCAN", "program": "dft", "energy_above_hull_meV_per_atom": 13, "magnetic_order": "none"}, "notes_on_the_results": {"notes": ["The unshifted direct gap is under 0.15 eV. The dipoles grow as one over that gap, and a shift doesn't shrink them, so the absorption near the edge can be far too high. So none of the figures in these notes is given as a value.", "The transition across r²SCAN's least direct gap, at Γ, is forbidden or nearly so: its Kane energy 2|p|²/m is under 0.01 eV. The first one at that point whose mean Kane energy is 1 eV or more lies 0.15 eV higher.", "Averaged over polarisations, absorption reaches 1 per μm (10⁴ cm⁻¹) at 0.39 eV, which is 0.18 eV above the band gap of 0.22 eV, and 10 per μm at 2.13 eV. At 589 nm (2.10 eV) it is 9.4 per μm.", "Some polarisation reaches 1 per μm at 0.36 eV, and at 1.36 eV all of them do, a spread of 1.00 eV. By axis, it is first reached at 0.36 eV along a, 1.36 eV along b and 0.90 eV along c.", "Up to 7 eV, the mean ε₂ has peaks of 3.2 at 0.6 eV and 13 at 4.0 eV.", "With the ions held, the mean permittivity is 12.37 in the static limit, for a long-wave index of 3.52 and a birefringence of 0.936. At 589 nm the mean refractive index is 3.75 (3.55 along a, 3.81 along b and 3.88 along c), with a birefringence of 0.327. That photon's energy lies above the direct gap, so the index there is the real part of a complex one, and can change fast with the wavelength. The mean index rises by 0.3481 from 656 to 486 nm, for an Abbe number of 7.9, which doesn't count, since the crystal absorbs at or near those wavelengths.", "Sunlight (AM1.5G) offers 69.0 mA/cm² above the band gap of 0.22 eV, of which a film 500 nm thick on a mirror, with no reflection at its front, absorbs 66.1. With only the radiative loss of a perfect absorber with that gap, the film's efficiency would be 1.8%.", "The remaining notes are on the crystal's structure and ground state.", "In r²SCAN, a gap as narrow as this crystal's is often half the real one, or less."], "on_the_method": {"known_error": "Our tests don't cover a spectrum that fails its checks."}}, "run_times": {"this_property": ["HSE06 single point (12 atoms, 64 k-points): 18 s on 16 vCPUs (AMD EPYC).", "HSE06 single point with band energies, 2 runs (12 atoms, 64 k-points, bands at 4 k-points): 47 to 74 s each on 16 vCPUs (Intel Xeon).", "r²SCAN single point with independent-particle optics, 2 runs (12 atoms, 120 k-points): 38 s (1 k-point for the optics, 88 empty bands) and 25 min (127 empty bands) on 4 vCPUs (AMD EPYC).", "Together these used 2.3 vCPU-hours."]}}